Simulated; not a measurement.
{"formula": "Ag2O", "space_group": "Pn-3m", "property": "surface energy and band edges", "of": {"face": "(1 1 0)", "termination": "half a plane of Ag, with AgO at 1.68 Å beneath it as cut"}, "method": {"name": "r²SCAN on a slab", "program": "dft"}, "notes": ["The cut leaves half of one plane on each side, and a face that ends in a whole plane can have very different values.", "The cut breaks 6.3 Ag–O (2.06 Å) bonds per nm², for the two new faces together.", "The slab is bare and stoichiometric. A learned potential (PET-OMat) chose its cut and starting positions, from which r²SCAN relaxed it.", "The remaining notes are on the crystal's structure and ground state.", "r²SCAN puts Cu's and Ag's filled d levels too high, so such a compound's gap is typically 0.8 to 1.5 eV too narrow, and can close."], "caution": "Some of these results are doubtful; see the notes after them.", "values": {"surface_energy_J_per_m2": null, "ionisation_energy_eV": null, "electron_affinity_eV": null}, "structure": {"origin_choice": 2, "cell": {"a": 4.757}, "sites": [["Ag", "4b", 0, 0, 0], ["O", "2a", 0.25, 0.25, 0.25]], "relaxed_in": "r²SCAN", "starting_structure": "a measured one from the Crystallography Open Database", "slab": {"atoms": 60, "thickness_A": 16.8, "surface_cell": {"a": 8.24, "b": 8.24, "gamma": 70.5}}}, "ground_state": {"method": "r²SCAN", "program": "dft", "energy_above_hull_meV_per_atom": 0, "magnetic_order": "none"}, "notes_on_the_results": {"notes": ["More than 3.5 Å below the face, neighbouring atoms move 0.5 Å against each other as the slab relaxes, so it may no longer be a piece of this crystal. So its figures are unreliable, and none is given as a value."], "on_the_method": {"known_error": "None applies, since it gives no value."}}, "run_times": {"this_property": ["The learned potential PET-OMat, first guess at the structure, which DFT may not use (6 atoms): 9 s on 4 vCPUs (AMD EPYC).", "The learned potential PET-OMat, screening and relaxations of candidate slabs, 3 runs (at most 128 atoms): from 1.9 min (1 face) to 5.2 min (8 faces) on 16 vCPUs (AMD EPYC), summing to 11 min.", "r²SCAN relaxation in a fixed cell, 8 runs (cell with vacuum): from 74 s (60 atoms, 8 k-points, 5 steps) to 14 min (132 atoms, 6 k-points, 8 steps) on 16 vCPUs (AMD EPYC), summing to 36 min.", "r²SCAN single point, 14 runs: from 21 s (12 atoms, 198 k-points) to 5.6 min (132 atoms, 9 k-points, cell with vacuum) on 16 vCPUs, summing to 35 min.", "r²SCAN single point, 3 runs: from 13 s (12 atoms, 160 k-points) to 37 s (12 atoms, 195 k-points) on 4 vCPUs (AMD EPYC), summing to 70 s.", "r²SCAN single point with band energies, 3 runs (cell with vacuum): from 4.5 min (84 atoms, 15 k-points, bands at 17 k-points) to 11 min (132 atoms, 9 k-points, bands at 14 k-points) on 16 vCPUs (AMD EPYC), summing to 21 min.", "r²SCAN single point with band energies, 2 runs (6 atoms, bands at 1 k-point): 6 s (128 k-points) and 6 s (256 k-points) on 4 vCPUs (AMD EPYC).", "HSE06 single point (6 atoms, 128 k-points): 11 s on 16 vCPUs (AMD EPYC).", "HSE06 single point (60 atoms, 6 k-points, cell with vacuum): 35 min on 32 vCPUs (AMD EPYC).", "Together these used 46 vCPU-hours.", "These runs were for 5 cuts of its faces together."]}}